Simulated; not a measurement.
{"material": "ScPt on ZnTe(001)", "family": "metallic compounds on III–V and II–VI semiconductors", "design": {"semiconductor": "ZnTe", "face": "(001)", "contact": "ScPt"}, "name": "ScPt on ZnTe(001)", "semiconductor": "ZnTe", "semiconductor_face": "(001)", "contact": "ScPt", "contact_structure": "relaxed from COD 1523662", "contact_space_group": "Pm-3m", "spin": "none, so any magnetic order is left out", "terminating_element": null, "segregated_element": null, "method": "Periodic cells of alternating semiconductor and contact, each with two interfaces and its own orientation of the contact, which takes the strain. The learned potential PET-MAD chose each cell's endings and arrangement. Our DFT code then relaxed all but the semiconductor's middle in r²SCAN (PAW, 480 eV). A barrier joins r²SCAN's Fermi level to the bulk's HSE06 band edges through the electrostatic potential in that middle, with spin–orbit coupling in the valence edge. It and the interface energy are means of the cell's two interfaces. The interface energy is against the bulk semiconductor and the strained contact, whose strain energy is the learned potential's, at the chemical potentials given, which are in the middle of any range that is left free, and against the pure element for any added atoms. That with no reservoir has each cell at the potentials that favour it least, of those that the two crystals allow. A relaxation has settled once its forces are under 0.12 eV/Å and the next step promises under 0.03 eV, or once they are under 0.35 eV/Å and two steps have gained under 0.03 eV.", "check_against_measurements": {"summary": "This method failed its comparison with measurements on such contacts. Against 47 published barriers of cleanly laid contacts on III–V crystals, nearly all pure metals and two on an antimony-covered face, it was 0.30 eV off (root mean square), and 0.19 eV too low on average. The difference between two contacts on one crystal was 0.22 eV off, which is worse than the 0.17 eV of predicting none, though the difference between two semiconductors under one metal did beat that. These compounds, the ordered alloys and interface energies are unchecked. So these values are this method's, and aren't known to be a real contact's.", "properties": {}}, "notes": ["every interface is clean and at 0 K; the search lets the outer 3 to 4 Å of each crystal mix, which for a reactive metal can take up most or all of the contact, as that may be only 11 Å thick", "the search is short and can miss the lowest arrangement, and the barriers have no image lowering or band bending", "the k-mesh is shifted to leave out the zone's centre, so states at a band's very edge aren't sampled; a negative barrier means that the Fermi level lies in the band, and its size is rough", "VASP supplied the band edges' small steps from the k-mesh to the true extrema, and the spin–orbit shift", "the comparison with measurements above has no II–VI crystal; in a separate one, electron barriers on ZnS, ZnTe and CdTe were nearly 0.4 eV too low"], "caution": "Some of these results are doubtful; see the notes after them.", "electron_barrier_eV": 0.75, "hole_barrier_eV": 1.2, "hse06_band_gap_eV": 1.96, "interface_energy_J_per_m2": 0.32, "interface_energy_with_no_reservoir_J_per_m2": 1.07, "values_are": "means over the cells", "cells_without_a_result": 0, "barrier_standard_error_eV": 0.15, "barrier_standard_error_is": "from these cells' scatter", "chemical_potentials_against_the_elements_eV": {"Zn": -0.57, "Te": -0.57, "Sc": -1.32, "Pt": -1.32}, "cells": [{"contact_face": "(100)", "contact_strains_percent": [-1.9, -1.9], "area_angstrom2": 93.5, "formula": "Pt36Sc42Te47Zn40", "electron_barrier_eV": 1.14, "hole_barrier_eV": 0.81, "interface_energy_J_per_m2": 0.26, "k_mesh": [4, 4, 1], "largest_force_eV_per_angstrom": 0.106, "relaxation_settled": true, "thickest_mixed_layer_angstrom": 0.5, "contact_atoms": 78, "contact_atoms_over_3.6_angstrom_from_the_semiconductors": 50, "structure_from_the_learned_potential": {"lattice_angstrom": [[4.324, 8.647, 0.0], [-8.647, 4.324, 0.0], [3.388, 3.189, 42.743]], "species": ["Pt", "Pt", "Pt", "Pt", "Pt", "Pt", "Pt", "Pt", "Pt", "Zn", "Sc", "Sc", "Sc", "Sc", "Sc", "Sc", "Sc", "Sc", "Te", "Te", "Te", "Te", "Te", "Te", "Zn", "Zn", "Zn", "Zn", "Te", "Te", "Te", "Te", "Te", "Zn", "Zn", "Zn", "Zn", "Zn", "Te", "Te", "Te", "Te", "Te", "Zn", "Zn", "Zn", "Zn", "Zn", "Te", "Te", "Te", "Te", "Te", "Zn", "Zn", "Zn", "Zn", "Zn", "Te", "Te", "Te", "Te", "Te", "Zn", "Zn", "Zn", "Zn", "Zn", "Te", "Te", "Te", "Te", "Te", "Zn", "Zn", "Zn", "Zn", "Zn", "Te", "Te", "Te", "Te", "Te", "Zn", "Zn", "Zn", "Zn", "Zn", "Te", "Te", "Te", "Te", "Te", "Zn", "Zn", "Zn", "Zn", "Te", "Te", "Te", "Te", "Te", "Te", "Sc", "Sc", "Sc", "Sc", "Sc", "Sc", "Sc", "Zn", "Pt", "Pt", "Pt", "Pt", "Pt", "Pt", "Pt", "Pt", "Pt", "Sc", "Sc", "Sc", "Sc", "Sc", "Sc", "Sc", "Sc", "Sc", "Pt", "Pt", "Pt", "Pt", "Pt", "Pt", "Pt", "Pt", "Pt", "Sc", "Sc", "Sc", "Sc", "Sc", "Sc", "Sc", "Sc", "Sc", "Pt", "Pt", "Pt", "Pt", "Pt", "Pt", "Pt", "Pt", "Pt", "Sc", "Sc", "Sc", "Sc", "Sc", "Sc", "Sc", "Sc", "Sc"], "cartesian_positions_angstrom": [[-1.3, 9.834, -17.298], [-7.238, 5.946, -17.256], [-4.223, 11.446, -17.13], [-2.655, 7.152, -17.245], [-1.229, 2.915, -17.186], [0.15, 5.709, -17.106], [-3.904, 4.346, -17.15], [1.613, 8.531, -16.884], [-5.638, 8.666, -16.848], [-6.204, 3.598, -15.844], [-4.941, 6.348, -15.665], [-3.516, 2.143, -15.654], [2.265, 6.426, -15.344], [-1.954, 5.034, -15.429], [-0.393, 0.512, -15.355], [-0.641, 7.892, -15.373], [-3.388, 9.52, -15.34], [0.84, 3.524, -15.308], [-6.75, 5.558, -13.716], [-1.586, 2.642, -13.614], [-1.017, 10.278, -13.596], [-3.167, 7.061, -13.602], [-4.59, 11.186, -13.106], [0.285, 5.958, -13.233], [-1.914, 6.496, -11.367], [2.212, 6.361, -11.292], [-2.321, 10.871, -11.336], [-2.022, 2.224, -11.111], [-6.466, 8.442, -10.064], [-6.496, 4.454, -10.073], [2.137, 8.626, -9.9], [-2.154, 8.656, -9.91], [-2.162, 4.422, -9.813], [-8.527, 4.294, -8.423], [0.173, 4.328, -8.404], [-4.43, 8.632, -8.43], [-4.494, 4.336, -8.401], [-0.019, 8.684, -8.333], [0.0, 10.842, -6.87], [-4.332, 6.49, -6.879], [-4.324, 10.791, -6.896], [0.001, 2.149, -6.902], [0.008, 6.49, -6.883], [2.162, 6.486, -5.35], [-2.162, 2.162, -5.35], [-2.162, 6.486, -5.35], [-2.162, 10.809, -5.35], [-6.486, 6.486, -5.35], [2.162, 8.647, -3.822], [-2.162, 4.324, -3.822], [-2.162, 8.647, -3.822], [-6.486, 4.324, -3.822], [-6.486, 8.647, -3.822], [-4.324, 8.647, -2.293], [0.0, 0.0, -2.293], [0.0, 4.324, -2.293], [0.0, 8.647, -2.293], [-4.324, 4.324, -2.293], [-4.324, 10.809, -0.764], [0.0, 2.162, -0.764], [0.0, 6.486, -0.764], [0.0, 10.809, -0.764], [-4.324, 6.486, -0.764], [-2.162, 6.486, 0.764], [-2.162, 10.809, 0.764], [-6.486, 6.486, 0.764], [2.162, 6.486, 0.764], [-2.162, 2.162, 0.764], [-2.162, 8.647, 2.293], [-6.486, 4.324, 2.293], [-6.486, 8.647, 2.293], [2.162, 8.647, 2.293], [-2.162, 4.324, 2.293], [0.0, 4.324, 3.822], [0.0, 8.647, 3.822], [-4.324, 4.324, 3.822], [-4.324, 8.647, 3.822], [-8.647, 4.324, 3.822], [0.0, 6.486, 5.35], [0.0, 10.809, 5.35], [-4.324, 6.486, 5.35], [-4.324, 10.809, 5.35], [0.0, 2.162, 5.35], [-6.472, 6.604, 6.888], [2.16, 6.326, 6.862], [-2.174, 2.315, 6.905], [-2.168, 6.334, 6.887], [-2.16, 10.824, 6.809], [2.067, 8.611, 8.264], [-6.453, 4.32, 8.38], [-2.029, 4.342, 8.574], [-2.034, 8.646, 8.296], [2.024, 4.315, 8.571], [-0.064, 0.039, 9.585], [-4.277, 8.787, 9.515], [-4.258, 4.157, 9.868], [0.039, 8.751, 9.953], [-3.944, 2.132, 11.588], [-4.898, 5.635, 12.077], [-0.751, 7.106, 11.902], [-3.798, 9.299, 12.049], [-0.636, 0.047, 12.069], [0.593, 3.493, 12.296], [-1.701, 2.311, 13.734], [-7.126, 5.244, 13.878], [-1.274, 9.619, 13.768], [-2.903, 6.688, 13.839], [-5.715, 8.138, 13.9], [-4.56, 11.158, 14.102], [0.181, 5.692, 14.085], [-4.38, 3.978, 14.256], [0.626, 3.145, 15.391], [-2.03, 4.556, 15.367], [-6.583, 3.006, 15.412], [-3.614, 8.889, 15.637], [-5.135, 6.216, 15.75], [-0.531, 0.456, 15.69], [2.271, 5.722, 15.734], [-1.05, 7.504, 15.728], [-3.689, 1.845, 15.675], [-4.369, 3.93, 17.173], [-1.467, 2.466, 17.195], [-7.232, 5.383, 17.303], [-1.465, 9.673, 17.237], [1.429, 8.15, 16.882], [-4.326, 11.111, 17.285], [-2.936, 6.722, 17.322], [-0.04, 5.276, 17.251], [-5.824, 8.153, 17.414], [-5.03, 5.968, 19.022], [-2.231, 4.544, 18.942], [0.606, 3.166, 19.091], [-6.449, 3.192, 18.906], [-3.604, 1.682, 18.836], [-0.858, 0.288, 18.89], [-3.615, 8.91, 18.976], [-0.64, 7.519, 18.835], [2.085, 6.141, 18.872], [-4.346, 3.842, 20.615], [-1.526, 2.427, 20.62], [-7.233, 5.303, 20.588], [-1.45, 9.62, 20.572], [1.385, 8.211, 20.559], [-4.359, 11.083, 20.548], [-2.87, 6.756, 20.62], [-0.054, 5.366, 20.602], [-5.8, 8.202, 20.605], [-5.028, 6.072, 22.286], [-2.229, 4.646, 22.326], [0.693, 3.146, 22.266], [-6.538, 3.129, 22.242], [-3.692, 1.728, 22.307], [-0.706, 0.275, 22.191], [-3.637, 8.884, 22.246], [-0.823, 7.48, 22.381], [2.149, 5.999, 22.224], [-4.429, 3.869, 23.963], [-1.436, 2.393, 23.902], [-7.247, 5.307, 23.957], [-1.516, 9.656, 23.933], [1.454, 8.203, 23.848], [-4.355, 11.132, 23.891], [-2.916, 6.781, 24.091], [-0.023, 5.292, 23.916], [-5.843, 8.18, 23.967]]}, "structure_relaxed_in_r2scan": {"lattice_angstrom": [[4.324, 8.647, 0.0], [-8.647, 4.324, 0.0], [3.398, 3.194, 42.763]], "species": ["Pt", "Pt", "Pt", "Pt", "Pt", "Pt", "Pt", "Pt", "Pt", "Zn", "Sc", "Sc", "Sc", "Sc", "Sc", "Sc", "Sc", "Sc", "Te", "Te", "Te", "Te", "Te", "Te", "Zn", "Zn", "Zn", "Zn", "Te", "Te", "Te", "Te", "Te", "Zn", "Zn", "Zn", "Zn", "Zn", "Te", "Te", "Te", "Te", "Te", "Zn", "Zn", "Zn", "Zn", "Zn", "Te", "Te", "Te", "Te", "Te", "Zn", "Zn", "Zn", "Zn", "Zn", "Te", "Te", "Te", "Te", "Te", "Zn", "Zn", "Zn", "Zn", "Zn", "Te", "Te", "Te", "Te", "Te", "Zn", "Zn", "Zn", "Zn", "Zn", "Te", "Te", "Te", "Te", "Te", "Zn", "Zn", "Zn", "Zn", "Zn", "Te", "Te", "Te", "Te", "Te", "Zn", "Zn", "Zn", "Zn", "Te", "Te", "Te", "Te", "Te", "Te", "Sc", "Sc", "Sc", "Sc", "Sc", "Sc", "Sc", "Zn", "Pt", "Pt", "Pt", "Pt", "Pt", "Pt", "Pt", "Pt", "Pt", "Sc", "Sc", "Sc", "Sc", "Sc", "Sc", "Sc", "Sc", "Sc", "Pt", "Pt", "Pt", "Pt", "Pt", "Pt", "Pt", "Pt", "Pt", "Sc", "Sc", "Sc", "Sc", "Sc", "Sc", "Sc", "Sc", "Sc", "Pt", "Pt", "Pt", "Pt", "Pt", "Pt", "Pt", "Pt", "Pt", "Sc", "Sc", "Sc", "Sc", "Sc", "Sc", "Sc", "Sc", "Sc"], "cartesian_positions_angstrom": [[-1.337, 9.836, -17.319], [-7.276, 5.975, -17.293], [-4.177, 11.452, -17.157], [-2.676, 7.132, -17.264], [-1.26, 2.937, -17.22], [0.151, 5.725, -17.127], [-3.873, 4.337, -17.152], [1.658, 8.493, -16.756], [-5.624, 8.702, -16.692], [-6.169, 3.618, -15.81], [-4.949, 6.35, -15.702], [-3.511, 2.114, -15.68], [2.25, 6.422, -15.275], [-1.961, 5.024, -15.421], [-0.371, 0.473, -15.343], [-0.629, 7.887, -15.376], [-3.407, 9.535, -15.31], [0.864, 3.516, -15.296], [-6.722, 5.552, -13.716], [-1.581, 2.631, -13.656], [-1.008, 10.28, -13.607], [-3.175, 7.054, -13.631], [-4.566, 11.216, -13.078], [0.268, 5.941, -13.23], [-1.956, 6.494, -11.382], [2.209, 6.37, -11.316], [-2.308, 10.871, -11.342], [-2.012, 2.22, -11.145], [-6.468, 8.451, -10.066], [-6.495, 4.452, -10.059], [2.136, 8.627, -9.905], [-2.17, 8.658, -9.91], [-2.162, 4.413, -9.823], [-8.531, 4.293, -8.425], [0.17, 4.336, -8.415], [-4.443, 8.632, -8.432], [-4.493, 4.33, -8.404], [-0.024, 8.685, -8.35], [0.001, 10.838, -6.865], [-4.333, 6.486, -6.875], [-4.325, 10.791, -6.89], [0.003, 2.155, -6.896], [0.007, 6.492, -6.88], [2.162, 6.486, -5.35], [-2.162, 2.162, -5.35], [-2.162, 6.486, -5.35], [-2.162, 10.809, -5.35], [-6.486, 6.486, -5.35], [2.162, 8.647, -3.822], [-2.162, 4.324, -3.822], [-2.162, 8.647, -3.822], [-6.486, 4.324, -3.822], [-6.486, 8.647, -3.822], [-4.324, 8.647, -2.293], [0.0, 0.0, -2.293], [0.0, 4.324, -2.293], [0.0, 8.647, -2.293], [-4.324, 4.324, -2.293], [-4.324, 10.809, -0.764], [0.0, 2.162, -0.764], [0.0, 6.486, -0.764], [0.0, 10.809, -0.764], [-4.324, 6.486, -0.764], [-2.162, 6.486, 0.764], [-2.162, 10.809, 0.764], [-6.486, 6.486, 0.764], [2.162, 6.486, 0.764], [-2.162, 2.162, 0.764], [-2.162, 8.647, 2.293], [-6.486, 4.324, 2.293], [-6.486, 8.647, 2.293], [2.162, 8.647, 2.293], [-2.162, 4.324, 2.293], [0.0, 4.324, 3.822], [0.0, 8.647, 3.822], [-4.324, 4.324, 3.822], [-4.324, 8.647, 3.822], [-8.647, 4.324, 3.822], [0.0, 6.486, 5.35], [0.0, 10.809, 5.35], [-4.324, 6.486, 5.35], [-4.324, 10.809, 5.35], [0.0, 2.162, 5.35], [-6.467, 6.614, 6.893], [2.165, 6.319, 6.867], [-2.178, 2.318, 6.91], [-2.171, 6.332, 6.892], [-2.163, 10.819, 6.818], [2.077, 8.61, 8.257], [-6.441, 4.323, 8.382], [-2.022, 4.339, 8.57], [-2.042, 8.641, 8.302], [2.025, 4.318, 8.57], [-0.054, 0.037, 9.58], [-4.28, 8.78, 9.541], [-4.248, 4.144, 9.876], [0.052, 8.732, 9.95], [-3.914, 2.116, 11.572], [-4.905, 5.639, 12.067], [-0.747, 7.079, 11.88], [-3.782, 9.312, 12.081], [-0.639, 0.033, 12.061], [0.57, 3.493, 12.328], [-1.727, 2.281, 13.742], [-7.112, 5.227, 13.871], [-1.251, 9.616, 13.753], [-2.905, 6.654, 13.826], [-5.727, 8.144, 13.878], [-4.556, 11.177, 14.115], [0.18, 5.711, 14.108], [-4.375, 3.968, 14.231], [0.585, 3.146, 15.351], [-2.025, 4.523, 15.336], [-6.553, 2.971, 15.366], [-3.596, 8.902, 15.578], [-5.145, 6.249, 15.79], [-0.534, 0.462, 15.675], [2.291, 5.712, 15.741], [-1.056, 7.532, 15.697], [-3.689, 1.82, 15.699], [-4.374, 3.952, 17.143], [-1.475, 2.461, 17.185], [-7.244, 5.4, 17.284], [-1.462, 9.676, 17.228], [1.433, 8.141, 16.891], [-4.322, 11.12, 17.27], [-2.927, 6.734, 17.291], [-0.04, 5.274, 17.234], [-5.817, 8.162, 17.427], [-5.004, 5.982, 19.034], [-2.229, 4.555, 18.916], [0.595, 3.17, 19.105], [-6.456, 3.208, 18.858], [-3.618, 1.711, 18.91], [-0.854, 0.29, 18.911], [-3.613, 8.899, 19.022], [-0.643, 7.518, 18.83], [2.095, 6.141, 18.876], [-4.355, 3.863, 20.607], [-1.511, 2.437, 20.639], [-7.218, 5.319, 20.588], [-1.458, 9.618, 20.578], [1.395, 8.212, 20.576], [-4.353, 11.089, 20.556], [-2.872, 6.758, 20.631], [-0.048, 5.363, 20.601], [-5.802, 8.194, 20.613], [-5.009, 6.073, 22.307], [-2.25, 4.632, 22.317], [0.694, 3.152, 22.302], [-6.529, 3.124, 22.231], [-3.687, 1.757, 22.251], [-0.686, 0.279, 22.179], [-3.65, 8.894, 22.24], [-0.808, 7.466, 22.41], [2.166, 5.994, 22.211], [-4.446, 3.852, 24.0], [-1.439, 2.402, 23.939], [-7.241, 5.312, 23.989], [-1.512, 9.644, 23.927], [1.469, 8.221, 23.863], [-4.34, 11.152, 23.922], [-2.904, 6.794, 24.121], [-0.032, 5.302, 23.921], [-5.85, 8.186, 23.999]]}}, {"contact_face": "(100)", "contact_strains_percent": [4.1, 4.1], "area_angstrom2": 93.5, "formula": "Pt32Sc38Te46Zn40", "electron_barrier_eV": 0.51, "hole_barrier_eV": 1.45, "interface_energy_J_per_m2": 0.21, "rough_electron_barriers_at_the_semiconductors_upper_and_lower_faces_from_the_field_in_its_middle_eV": [0.57, 0.44], "k_mesh": [4, 4, 1], "largest_force_eV_per_angstrom": 0.116, "relaxation_settled": true, "thickest_mixed_layer_angstrom": 0.2, "contact_atoms": 70, "contact_atoms_over_3.6_angstrom_from_the_semiconductors": 51, "structure_from_the_learned_potential": {"lattice_angstrom": [[4.324, 8.647, 0.0], [-8.647, 4.324, 0.0], [1.602, -1.356, 41.249]], "species": ["Sc", "Sc", "Sc", "Sc", "Sc", "Sc", "Sc", "Sc", "Pt", "Pt", "Pt", "Pt", "Pt", "Pt", "Pt", "Pt", "Sc", "Sc", "Sc", "Sc", "Sc", "Sc", "Sc", "Te", "Te", "Te", "Te", "Te", "Zn", "Zn", "Zn", "Zn", "Zn", "Te", "Te", "Te", "Te", "Te", "Zn", "Zn", "Zn", "Zn", "Zn", "Te", "Te", "Te", "Te", "Te", "Zn", "Zn", "Zn", "Zn", "Zn", "Te", "Te", "Te", "Te", "Te", "Zn", "Zn", "Zn", "Zn", "Zn", "Te", "Te", "Te", "Te", "Te", "Zn", "Zn", "Zn", "Zn", "Zn", "Te", "Te", "Te", "Te", "Te", "Zn", "Zn", "Zn", "Zn", "Zn", "Te", "Te", "Te", "Te", "Te", "Zn", "Zn", "Zn", "Zn", "Zn", "Te", "Te", "Te", "Te", "Te", "Zn", "Zn", "Zn", "Zn", "Zn", "Te", "Te", "Te", "Te", "Te", "Sc", "Sc", "Sc", "Sc", "Sc", "Te", "Sc", "Sc", "Pt", "Pt", "Pt", "Pt", "Pt", "Pt", "Pt", "Pt", "Sc", "Sc", "Sc", "Sc", "Sc", "Sc", "Sc", "Sc", "Pt", "Pt", "Pt", "Pt", "Pt", "Pt", "Pt", "Pt", "Sc", "Sc", "Sc", "Sc", "Sc", "Sc", "Sc", "Sc", "Pt", "Pt", "Pt", "Pt", "Pt", "Pt", "Pt", "Pt"], "cartesian_positions_angstrom": [[-1.671, 6.85, -18.362], [-2.672, 10.488, -18.288], [-0.41, 3.757, -18.278], [-8.247, 4.922, -18.235], [1.585, 8.11, -18.22], [-5.932, 9.217, -18.185], [-4.797, 6.036, -17.805], [-3.859, 2.638, -17.839], [-0.713, 8.798, -16.834], [-3.632, 8.524, -16.809], [-7.171, 7.074, -16.651], [-1.486, 1.633, -16.642], [-2.378, 4.708, -16.634], [-6.283, 3.971, -16.602], [0.712, 5.883, -16.666], [3.525, 7.13, -16.633], [-2.093, 6.952, -15.241], [-2.231, 10.353, -15.206], [-5.579, 8.878, -15.113], [1.23, 8.451, -15.141], [-0.391, 3.853, -15.039], [-8.29, 4.794, -15.022], [-4.321, 4.324, -14.929], [-4.354, 6.661, -13.145], [0.043, 10.639, -13.14], [0.031, 6.362, -13.146], [-4.342, 10.951, -13.122], [0.005, 2.175, -12.73], [-2.169, 10.775, -11.524], [-2.137, 6.523, -11.532], [2.159, 6.488, -11.457], [-6.413, 6.5, -11.351], [-2.218, 2.154, -11.347], [-2.158, 8.648, -9.976], [-6.438, 4.28, -9.971], [-2.203, 4.376, -9.974], [2.129, 8.615, -9.921], [-6.447, 8.686, -9.921], [-8.622, 4.322, -8.426], [-0.02, 4.33, -8.426], [-0.028, 8.634, -8.38], [-4.288, 8.666, -8.382], [-4.32, 4.328, -8.379], [0.004, 10.806, -6.894], [-4.326, 6.495, -6.894], [-4.316, 10.826, -6.894], [0.0, 2.163, -6.921], [-0.006, 6.473, -6.894], [2.162, 6.486, -5.35], [-2.162, 2.162, -5.35], [-2.162, 6.486, -5.35], [-2.162, 10.809, -5.35], [-6.486, 6.486, -5.35], [2.162, 8.647, -3.822], [-2.162, 4.324, -3.822], [-2.162, 8.647, -3.822], [-6.486, 4.324, -3.822], [-6.486, 8.647, -3.822], [-4.324, 8.647, -2.293], [0.0, 0.0, -2.293], [0.0, 4.324, -2.293], [0.0, 8.647, -2.293], [-4.324, 4.324, -2.293], [-4.324, 10.809, -0.764], [0.0, 2.162, -0.764], [0.0, 6.486, -0.764], [0.0, 10.809, -0.764], [-4.324, 6.486, -0.764], [-2.162, 6.486, 0.764], [-2.162, 10.809, 0.764], [-6.486, 6.486, 0.764], [2.162, 6.486, 0.764], [-2.162, 2.162, 0.764], [-2.162, 8.647, 2.293], [-6.486, 4.324, 2.293], [-6.486, 8.647, 2.293], [2.162, 8.647, 2.293], [-2.162, 4.324, 2.293], [0.0, 4.324, 3.822], [0.0, 8.647, 3.822], [-4.324, 4.324, 3.822], [-4.324, 8.647, 3.822], [-8.647, 4.324, 3.822], [0.0, 6.486, 5.35], [0.0, 10.809, 5.35], [-4.324, 6.486, 5.35], [-4.324, 10.809, 5.35], [0.0, 2.162, 5.35], [-6.484, 6.49, 6.866], [2.161, 6.444, 6.861], [-2.161, 2.155, 6.853], [-2.168, 6.506, 6.833], [-2.157, 10.823, 6.863], [-2.2, 4.35, 8.351], [2.157, 8.618, 8.384], [-2.113, 8.646, 8.401], [-6.489, 4.331, 8.429], [2.157, 4.305, 8.451], [-4.276, 8.653, 9.884], [-0.073, 4.392, 9.879], [-0.014, 0.014, 9.902], [-4.327, 4.252, 9.911], [0.039, 8.621, 9.926], [-0.535, 2.222, 11.308], [-3.953, 6.448, 11.403], [-4.212, 10.804, 11.447], [-0.076, 10.731, 11.618], [0.267, 6.429, 11.662], [0.43, 3.913, 13.509], [-2.214, 11.316, 13.537], [2.562, 6.757, 13.639], [-2.262, 1.597, 13.701], [-3.448, 4.703, 13.757], [-7.043, 5.482, 13.805], [-0.963, 8.048, 13.852], [-4.475, 7.882, 13.86], [3.919, 8.736, 15.196], [-1.467, 3.646, 15.281], [-3.015, 9.644, 15.329], [2.287, 4.69, 15.327], [1.18, 8.199, 15.379], [-4.328, 2.554, 15.443], [-2.46, 6.663, 15.465], [-5.128, 5.727, 15.597], [-0.009, 5.787, 16.461], [1.016, 2.471, 16.573], [-6.571, 3.545, 16.708], [-0.987, 8.921, 16.852], [3.291, 6.747, 16.804], [-2.127, 1.465, 16.946], [-4.342, 7.889, 17.012], [-3.263, 4.591, 17.096], [-2.162, 6.83, 18.489], [-0.972, 3.551, 18.368], [2.021, 4.556, 18.291], [-5.561, 5.661, 18.462], [-4.478, 2.531, 18.54], [1.174, 7.829, 18.402], [0.024, 0.343, 18.368], [-3.169, 10.088, 18.388], [-3.127, 4.646, 20.144], [-2.294, 1.37, 20.052], [1.013, 2.453, 19.897], [-6.542, 3.588, 19.973], [-1.079, 8.975, 19.933], [-0.01, 5.718, 19.786], [3.26, 6.789, 19.894], [-4.39, 7.805, 19.975], [-2.103, 6.902, 21.477], [-1.175, 3.27, 21.634], [2.149, 4.691, 21.332], [-5.247, 5.614, 21.532], [-4.309, 2.677, 21.63], [1.0, 7.759, 21.443], [-0.23, 0.341, 21.508], [-3.291, 9.95, 21.397]]}, "structure_relaxed_in_r2scan": {"lattice_angstrom": [[4.324, 8.647, 0.0], [-8.647, 4.324, 0.0], [1.568, -1.317, 41.262]], "species": ["Sc", "Sc", "Sc", "Sc", "Sc", "Sc", "Sc", "Sc", "Pt", "Pt", "Pt", "Pt", "Pt", "Pt", "Pt", "Pt", "Sc", "Sc", "Sc", "Sc", "Sc", "Sc", "Sc", "Te", "Te", "Te", "Te", "Te", "Zn", "Zn", "Zn", "Zn", "Zn", "Te", "Te", "Te", "Te", "Te", "Zn", "Zn", "Zn", "Zn", "Zn", "Te", "Te", "Te", "Te", "Te", "Zn", "Zn", "Zn", "Zn", "Zn", "Te", "Te", "Te", "Te", "Te", "Zn", "Zn", "Zn", "Zn", "Zn", "Te", "Te", "Te", "Te", "Te", "Zn", "Zn", "Zn", "Zn", "Zn", "Te", "Te", "Te", "Te", "Te", "Zn", "Zn", "Zn", "Zn", "Zn", "Te", "Te", "Te", "Te", "Te", "Zn", "Zn", "Zn", "Zn", "Zn", "Te", "Te", "Te", "Te", "Te", "Zn", "Zn", "Zn", "Zn", "Zn", "Te", "Te", "Te", "Te", "Te", "Sc", "Sc", "Sc", "Sc", "Sc", "Te", "Sc", "Sc", "Pt", "Pt", "Pt", "Pt", "Pt", "Pt", "Pt", "Pt", "Sc", "Sc", "Sc", "Sc", "Sc", "Sc", "Sc", "Sc", "Pt", "Pt", "Pt", "Pt", "Pt", "Pt", "Pt", "Pt", "Sc", "Sc", "Sc", "Sc", "Sc", "Sc", "Sc", "Sc", "Pt", "Pt", "Pt", "Pt", "Pt", "Pt", "Pt", "Pt"], "cartesian_positions_angstrom": [[-1.723, 6.871, -18.365], [-2.674, 10.477, -18.28], [-0.405, 3.741, -18.268], [-8.225, 4.913, -18.214], [1.554, 8.092, -18.213], [-5.943, 9.218, -18.149], [-4.804, 6.022, -17.803], [-3.847, 2.65, -17.87], [-0.724, 8.812, -16.842], [-3.641, 8.516, -16.802], [-7.145, 7.065, -16.622], [-1.506, 1.611, -16.624], [-2.389, 4.697, -16.667], [-6.254, 3.961, -16.601], [0.696, 5.841, -16.618], [3.474, 7.168, -16.586], [-2.086, 6.946, -15.28], [-2.227, 10.34, -15.227], [-5.584, 8.884, -15.114], [1.218, 8.453, -15.153], [-0.409, 3.833, -15.054], [-8.265, 4.798, -15.034], [-4.296, 4.305, -14.929], [-4.344, 6.649, -13.124], [0.036, 10.628, -13.104], [0.003, 6.326, -13.139], [-4.319, 10.972, -13.117], [-0.001, 2.168, -12.726], [-2.169, 10.77, -11.52], [-2.149, 6.514, -11.535], [2.156, 6.483, -11.495], [-6.414, 6.485, -11.369], [-2.218, 2.152, -11.349], [-2.159, 8.64, -9.956], [-6.439, 4.278, -9.946], [-2.203, 4.368, -9.944], [2.128, 8.604, -9.914], [-6.448, 8.68, -9.923], [-8.627, 4.32, -8.436], [-0.014, 4.323, -8.438], [-0.028, 8.625, -8.387], [-4.294, 8.665, -8.392], [-4.322, 4.324, -8.373], [0.003, 10.797, -6.872], [-4.326, 6.497, -6.872], [-4.316, 10.824, -6.875], [0.001, 2.16, -6.904], [-0.006, 6.465, -6.874], [2.162, 6.486, -5.35], [-2.162, 2.162, -5.35], [-2.162, 6.486, -5.35], [-2.162, 10.809, -5.35], [-6.486, 6.486, -5.35], [2.162, 8.647, -3.822], [-2.162, 4.324, -3.822], [-2.162, 8.647, -3.822], [-6.486, 4.324, -3.822], [-6.486, 8.647, -3.822], [-4.324, 8.647, -2.293], [0.0, 0.0, -2.293], [0.0, 4.324, -2.293], [0.0, 8.647, -2.293], [-4.324, 4.324, -2.293], [-4.324, 10.809, -0.764], [0.0, 2.162, -0.764], [0.0, 6.486, -0.764], [0.0, 10.809, -0.764], [-4.324, 6.486, -0.764], [-2.162, 6.486, 0.764], [-2.162, 10.809, 0.764], [-6.486, 6.486, 0.764], [2.162, 6.486, 0.764], [-2.162, 2.162, 0.764], [-2.162, 8.647, 2.293], [-6.486, 4.324, 2.293], [-6.486, 8.647, 2.293], [2.162, 8.647, 2.293], [-2.162, 4.324, 2.293], [0.0, 4.324, 3.822], [0.0, 8.647, 3.822], [-4.324, 4.324, 3.822], [-4.324, 8.647, 3.822], [-8.647, 4.324, 3.822], [0.0, 6.486, 5.35], [0.0, 10.809, 5.35], [-4.324, 6.486, 5.35], [-4.324, 10.809, 5.35], [0.0, 2.162, 5.35], [-6.478, 6.48, 6.89], [2.163, 6.429, 6.88], [-2.16, 2.137, 6.875], [-2.173, 6.484, 6.847], [-2.154, 10.812, 6.892], [-2.2, 4.328, 8.348], [2.174, 8.595, 8.379], [-2.109, 8.617, 8.389], [-6.486, 4.326, 8.437], [2.186, 4.291, 8.457], [-4.246, 8.655, 9.938], [-0.057, 4.356, 9.877], [-0.013, -0.016, 9.953], [-4.328, 4.219, 9.953], [0.051, 8.541, 9.93], [-0.538, 2.218, 11.298], [-3.856, 6.418, 11.397], [-4.118, 10.805, 11.471], [-0.084, 10.631, 11.578], [0.357, 6.36, 11.648], [0.477, 3.814, 13.534], [-2.065, 11.275, 13.636], [2.681, 6.739, 13.694], [-2.332, 1.581, 13.701], [-3.24, 4.778, 13.876], [-6.966, 5.445, 13.766], [-0.966, 7.972, 13.754], [-4.567, 7.797, 13.857], [3.882, 8.804, 15.122], [-1.357, 3.512, 15.381], [-3.356, 9.783, 15.316], [2.275, 4.69, 15.35], [1.114, 8.188, 15.338], [-4.234, 2.711, 15.458], [-2.509, 6.84, 15.493], [-5.119, 5.697, 15.653], [-0.031, 5.85, 16.424], [1.003, 2.487, 16.604], [-6.56, 3.574, 16.755], [-1.12, 9.054, 16.71], [3.205, 6.845, 16.825], [-2.173, 1.394, 16.959], [-4.448, 7.933, 17.046], [-3.119, 4.684, 17.114], [-2.245, 6.995, 18.492], [-1.029, 3.401, 18.453], [1.958, 4.68, 18.303], [-5.383, 5.633, 18.537], [-4.371, 2.568, 18.524], [0.986, 7.875, 18.386], [0.044, 0.314, 18.378], [-3.282, 10.134, 18.403], [-3.146, 4.674, 20.181], [-2.287, 1.361, 20.09], [1.091, 2.437, 19.872], [-6.521, 3.582, 19.968], [-1.113, 9.054, 19.904], [-0.132, 5.713, 19.757], [3.144, 6.815, 19.913], [-4.414, 7.888, 20.035], [-2.184, 6.998, 21.479], [-1.069, 3.318, 21.552], [2.016, 4.687, 21.335], [-5.291, 5.655, 21.563], [-4.318, 2.669, 21.626], [0.946, 7.764, 21.434], [-0.16, 0.294, 21.507], [-3.346, 10.061, 21.438]]}}, {"contact_face": "(110)", "contact_strains_percent": [4.1, -1.9], "area_angstrom2": 93.5, "formula": "Pt35Sc38Te40Zn35", "electron_barrier_eV": 0.83, "hole_barrier_eV": 1.13, "interface_energy_J_per_m2": 0.43, "rough_electron_barriers_at_the_semiconductors_upper_and_lower_faces_from_the_field_in_its_middle_eV": [1.21, 0.45], "k_mesh": [4, 4, 1], "largest_force_eV_per_angstrom": 0.06, "relaxation_settled": true, "thickest_mixed_layer_angstrom": 2.5, "contact_atoms": 73, "contact_atoms_over_3.6_angstrom_from_the_semiconductors": 46, "structure_from_the_learned_potential": {"lattice_angstrom": [[4.324, 8.647, 0.0], [-8.647, 4.324, 0.0], [-1.193, -4.319, 37.919]], "species": ["Sc", "Sc", "Sc", "Sc", "Sc", "Sc", "Pt", "Pt", "Pt", "Pt", "Pt", "Pt", "Pt", "Pt", "Pt", "Pt", "Pt", "Pt", "Sc", "Sc", "Sc", "Sc", "Sc", "Sc", "Sc", "Te", "Te", "Te", "Te", "Te", "Zn", "Zn", "Zn", "Zn", "Zn", "Te", "Te", "Te", "Te", "Te", "Zn", "Zn", "Zn", "Zn", "Zn", "Te", "Te", "Te", "Te", "Te", "Zn", "Zn", "Zn", "Zn", "Zn", "Te", "Te", "Te", "Te", "Te", "Zn", "Zn", "Zn", "Zn", "Zn", "Te", "Te", "Te", "Te", "Te", "Zn", "Zn", "Zn", "Zn", "Zn", "Te", "Te", "Te", "Te", "Te", "Zn", "Zn", "Zn", "Zn", "Zn", "Te", "Te", "Te", "Te", "Te", "Zn", "Zn", "Zn", "Zn", "Te", "Te", "Sc", "Te", "Te", "Te", "Sc", "Sc", "Sc", "Sc", "Sc", "Zn", "Sc", "Pt", "Pt", "Pt", "Pt", "Pt", "Pt", "Pt", "Pt", "Pt", "Pt", "Pt", "Sc", "Sc", "Sc", "Sc", "Sc", "Sc", "Pt", "Pt", "Pt", "Pt", "Pt", "Pt", "Sc", "Sc", "Sc", "Sc", "Sc", "Sc", "Pt", "Pt", "Pt", "Pt", "Pt", "Pt", "Sc", "Sc", "Sc", "Sc", "Sc", "Sc"], "cartesian_positions_angstrom": [[-0.697, 1.513, -14.952], [-3.564, 2.972, -14.94], [1.522, 5.8, -14.893], [-1.476, 7.297, -14.873], [-6.473, 4.387, -14.852], [-4.309, 8.695, -14.848], [0.982, 8.581, -14.732], [-0.99, 4.366, -14.784], [-4.085, 5.829, -14.685], [-4.602, 11.465, -14.69], [-6.855, 7.21, -14.613], [-1.829, 10.071, -14.595], [-2.153, 2.192, -12.872], [-8.046, 5.098, -12.827], [-4.923, 3.591, -12.824], [0.001, 6.477, -12.793], [-5.664, 9.479, -12.7], [-3.008, 7.867, -12.713], [-2.507, 5.103, -12.54], [2.52, 7.926, -12.54], [0.308, 3.636, -12.41], [-0.295, 9.375, -12.406], [-3.13, 10.925, -12.275], [-5.522, 6.388, -12.268], [-0.006, 6.5, -10.203], [-6.481, 4.321, -10.154], [-2.174, 8.644, -10.067], [-6.461, 8.65, -10.079], [2.009, 8.736, -9.848], [-2.02, 4.246, -9.852], [-8.589, 4.298, -8.514], [-4.377, 4.347, -8.506], [-4.319, 8.647, -8.419], [0.122, 4.157, -8.308], [-0.126, 8.816, -8.287], [-0.013, 10.924, -6.848], [-4.324, 6.484, -6.933], [-4.324, 10.813, -6.935], [0.014, 2.052, -6.856], [0.003, 6.482, -6.927], [2.162, 6.486, -5.35], [-2.162, 2.162, -5.35], [-2.162, 6.486, -5.35], [-2.162, 10.809, -5.35], [-6.486, 6.486, -5.35], [2.162, 8.647, -3.822], [-2.162, 4.324, -3.822], [-2.162, 8.647, -3.822], [-6.486, 4.324, -3.822], [-6.486, 8.647, -3.822], [-4.324, 8.647, -2.293], [0.0, 0.0, -2.293], [0.0, 4.324, -2.293], [0.0, 8.647, -2.293], [-4.324, 4.324, -2.293], [-4.324, 10.809, -0.764], [0.0, 2.162, -0.764], [0.0, 6.486, -0.764], [0.0, 10.809, -0.764], [-4.324, 6.486, -0.764], [-2.162, 6.486, 0.764], [-2.162, 10.809, 0.764], [-6.486, 6.486, 0.764], [2.162, 6.486, 0.764], [-2.162, 2.162, 0.764], [-2.162, 8.647, 2.293], [-6.486, 4.324, 2.293], [-6.486, 8.647, 2.293], [2.162, 8.647, 2.293], [-2.162, 4.324, 2.293], [0.0, 4.324, 3.822], [0.0, 8.647, 3.822], [-4.324, 4.324, 3.822], [-4.324, 8.647, 3.822], [-8.647, 4.324, 3.822], [0.0, 6.486, 5.35], [0.0, 10.809, 5.35], [-4.324, 6.486, 5.35], [-4.324, 10.809, 5.35], [0.0, 2.162, 5.35], [-6.479, 6.482, 6.824], [2.159, 6.492, 6.866], [-2.168, 2.131, 6.884], [-2.173, 6.639, 6.89], [-2.164, 10.654, 6.895], [-6.377, 4.301, 8.324], [-6.447, 8.624, 8.362], [-2.183, 4.374, 8.327], [-1.992, 8.642, 8.553], [2.066, 8.621, 8.46], [-4.248, 12.95, 9.634], [-0.006, 4.321, 9.745], [-4.246, 8.658, 9.808], [-4.263, 4.45, 9.898], [-0.244, 2.128, 11.23], [0.233, 6.373, 11.356], [1.918, 8.709, 11.464], [-4.337, 10.868, 11.505], [-4.409, 2.326, 11.528], [-4.384, 6.542, 11.583], [-5.433, 4.541, 13.621], [2.319, 5.867, 13.647], [-3.549, 8.586, 13.608], [-2.49, 2.955, 13.702], [0.272, 1.498, 13.922], [-1.025, 10.229, 13.961], [-0.463, 7.208, 13.923], [-3.565, 11.677, 14.061], [2.047, 8.694, 14.136], [-5.98, 7.319, 14.186], [-2.9, 5.826, 14.173], [-0.091, 4.384, 14.269], [-4.139, 3.53, 15.798], [-4.825, 9.443, 15.958], [-2.021, 8.206, 15.863], [-6.858, 5.057, 16.067], [1.086, 6.524, 16.138], [-1.272, 2.158, 16.135], [-4.398, 6.599, 16.222], [3.568, 7.998, 16.244], [0.584, 9.492, 16.214], [-2.257, 10.95, 16.268], [1.374, 3.707, 16.329], [-1.53, 5.17, 16.31], [-2.877, 6.07, 18.63], [-0.656, 10.428, 18.626], [-5.679, 7.562, 18.649], [-3.512, 11.92, 18.564], [0.088, 4.742, 18.624], [2.149, 8.99, 18.539], [-5.367, 4.609, 18.418], [-3.232, 8.888, 18.381], [0.353, 1.701, 18.424], [2.57, 6.024, 18.451], [-2.531, 3.144, 18.43], [-0.374, 7.483, 18.408], [-3.908, 3.952, 20.71], [-1.783, 8.287, 20.668], [-6.786, 5.382, 20.686], [-4.559, 9.741, 20.675], [-1.049, 2.511, 20.688], [1.136, 6.882, 20.662], [-2.151, 11.082, 20.852], [-4.307, 6.744, 20.895], [3.624, 8.192, 20.809], [1.442, 3.837, 20.867], [0.717, 9.636, 20.857], [-1.432, 5.299, 20.857]]}, "structure_relaxed_in_r2scan": {"lattice_angstrom": [[4.324, 8.647, 0.0], [-8.647, 4.324, 0.0], [-1.169, -4.29, 37.975]], "species": ["Sc", "Sc", "Sc", "Sc", "Sc", "Sc", "Pt", "Pt", "Pt", "Pt", "Pt", "Pt", "Pt", "Pt", "Pt", "Pt", "Pt", "Pt", "Sc", "Sc", "Sc", "Sc", "Sc", "Sc", "Sc", "Te", "Te", "Te", "Te", "Te", "Zn", "Zn", "Zn", "Zn", "Zn", "Te", "Te", "Te", "Te", "Te", "Zn", "Zn", "Zn", "Zn", "Zn", "Te", "Te", "Te", "Te", "Te", "Zn", "Zn", "Zn", "Zn", "Zn", "Te", "Te", "Te", "Te", "Te", "Zn", "Zn", "Zn", "Zn", "Zn", "Te", "Te", "Te", "Te", "Te", "Zn", "Zn", "Zn", "Zn", "Zn", "Te", "Te", "Te", "Te", "Te", "Zn", "Zn", "Zn", "Zn", "Zn", "Te", "Te", "Te", "Te", "Te", "Zn", "Zn", "Zn", "Zn", "Te", "Te", "Sc", "Te", "Te", "Te", "Sc", "Sc", "Sc", "Sc", "Sc", "Zn", "Sc", "Pt", "Pt", "Pt", "Pt", "Pt", "Pt", "Pt", "Pt", "Pt", "Pt", "Pt", "Sc", "Sc", "Sc", "Sc", "Sc", "Sc", "Pt", "Pt", "Pt", "Pt", "Pt", "Pt", "Sc", "Sc", "Sc", "Sc", "Sc", "Sc", "Pt", "Pt", "Pt", "Pt", "Pt", "Pt", "Sc", "Sc", "Sc", "Sc", "Sc", "Sc"], "cartesian_positions_angstrom": [[-0.702, 1.523, -14.953], [-3.562, 2.959, -14.941], [1.528, 5.792, -14.882], [-1.48, 7.286, -14.888], [-6.474, 4.384, -14.884], [-4.315, 8.694, -14.82], [0.965, 8.56, -14.771], [-0.953, 4.447, -14.842], [-4.07, 5.821, -14.74], [-4.6, 11.475, -14.749], [-6.847, 7.214, -14.666], [-1.807, 10.09, -14.663], [-2.149, 2.2, -12.863], [-7.996, 5.09, -12.828], [-4.97, 3.615, -12.827], [-0.005, 6.484, -12.766], [-5.636, 9.547, -12.668], [-3.0, 7.826, -12.704], [-2.51, 5.094, -12.549], [2.54, 7.95, -12.559], [0.276, 3.625, -12.454], [-0.28, 9.393, -12.455], [-3.148, 10.893, -12.323], [-5.505, 6.438, -12.304], [-0.004, 6.503, -10.215], [-6.483, 4.333, -10.182], [-2.16, 8.667, -10.074], [-6.475, 8.648, -10.087], [2.01, 8.736, -9.842], [-2.025, 4.284, -9.835], [-8.58, 4.303, -8.535], [-4.393, 4.354, -8.524], [-4.316, 8.652, -8.42], [0.114, 4.173, -8.287], [-0.126, 8.808, -8.272], [-0.016, 10.925, -6.84], [-4.329, 6.487, -6.919], [-4.322, 10.819, -6.924], [0.017, 2.057, -6.848], [0.005, 6.487, -6.886], [2.162, 6.486, -5.35], [-2.162, 2.162, -5.35], [-2.162, 6.486, -5.35], [-2.162, 10.809, -5.35], [-6.486, 6.486, -5.35], [2.162, 8.647, -3.822], [-2.162, 4.324, -3.822], [-2.162, 8.647, -3.822], [-6.486, 4.324, -3.822], [-6.486, 8.647, -3.822], [-4.324, 8.647, -2.293], [0.0, 0.0, -2.293], [0.0, 4.324, -2.293], [0.0, 8.647, -2.293], [-4.324, 4.324, -2.293], [-4.324, 10.809, -0.764], [0.0, 2.162, -0.764], [0.0, 6.486, -0.764], [0.0, 10.809, -0.764], [-4.324, 6.486, -0.764], [-2.162, 6.486, 0.764], [-2.162, 10.809, 0.764], [-6.486, 6.486, 0.764], [2.162, 6.486, 0.764], [-2.162, 2.162, 0.764], [-2.162, 8.647, 2.293], [-6.486, 4.324, 2.293], [-6.486, 8.647, 2.293], [2.162, 8.647, 2.293], [-2.162, 4.324, 2.293], [0.0, 4.324, 3.822], [0.0, 8.647, 3.822], [-4.324, 4.324, 3.822], [-4.324, 8.647, 3.822], [-8.647, 4.324, 3.822], [0.0, 6.486, 5.35], [0.0, 10.809, 5.35], [-4.324, 6.486, 5.35], [-4.324, 10.809, 5.35], [0.0, 2.162, 5.35], [-6.481, 6.487, 6.84], [2.162, 6.504, 6.883], [-2.166, 2.137, 6.9], [-2.176, 6.648, 6.901], [-2.171, 10.67, 6.91], [-6.391, 4.316, 8.333], [-6.453, 8.63, 8.371], [-2.185, 4.388, 8.321], [-2.009, 8.654, 8.547], [2.053, 8.637, 8.442], [-4.271, 12.996, 9.633], [-0.015, 4.358, 9.762], [-4.256, 8.654, 9.839], [-4.267, 4.492, 9.919], [-0.25, 2.158, 11.246], [0.194, 6.44, 11.338], [1.899, 8.736, 11.522], [-4.384, 10.881, 11.481], [-4.414, 2.36, 11.501], [-4.384, 6.57, 11.64], [-5.478, 4.39, 13.63], [2.314, 5.885, 13.667], [-3.463, 8.712, 13.654], [-2.464, 2.967, 13.682], [0.292, 1.502, 13.93], [-0.757, 10.116, 13.995], [-0.469, 7.158, 13.95], [-3.613, 11.722, 14.034], [2.004, 8.71, 14.116], [-5.874, 7.248, 14.138], [-2.986, 5.885, 14.141], [-0.066, 4.374, 14.231], [-4.105, 3.488, 15.781], [-4.818, 9.423, 15.983], [-2.022, 8.174, 15.931], [-6.862, 5.06, 16.112], [1.103, 6.537, 16.194], [-1.268, 2.151, 16.156], [-4.4, 6.578, 16.234], [3.576, 7.996, 16.223], [0.623, 9.458, 16.266], [-2.24, 10.933, 16.184], [1.39, 3.694, 16.282], [-1.551, 5.115, 16.267], [-2.85, 6.072, 18.617], [-0.668, 10.433, 18.622], [-5.692, 7.565, 18.643], [-3.488, 11.866, 18.552], [0.063, 4.626, 18.588], [2.184, 8.981, 18.555], [-5.36, 4.595, 18.44], [-3.234, 8.91, 18.395], [0.38, 1.695, 18.458], [2.558, 6.01, 18.469], [-2.517, 3.138, 18.489], [-0.385, 7.425, 18.428], [-3.928, 3.944, 20.78], [-1.788, 8.22, 20.699], [-6.776, 5.366, 20.727], [-4.587, 9.733, 20.717], [-1.046, 2.431, 20.764], [1.139, 6.866, 20.71], [-2.147, 11.074, 20.868], [-4.3, 6.749, 20.892], [3.64, 8.178, 20.814], [1.457, 3.845, 20.894], [0.708, 9.609, 20.844], [-1.421, 5.289, 20.866]]}}, {"contact_face": "(110)", "contact_strains_percent": [-1.3, -6.9], "area_angstrom2": 56.1, "formula": "Pt24Sc25Te24Zn21", "electron_barrier_eV": 0.54, "hole_barrier_eV": 1.42, "interface_energy_J_per_m2": 0.37, "rough_electron_barriers_at_the_semiconductors_upper_and_lower_faces_from_the_field_in_its_middle_eV": [0.9, 0.18], "k_mesh": [6, 4, 1], "largest_force_eV_per_angstrom": 0.11, "relaxation_settled": true, "thickest_mixed_layer_angstrom": 0.0, "contact_atoms": 49, "contact_atoms_over_3.6_angstrom_from_the_semiconductors": 35, "structure_from_the_learned_potential": {"lattice_angstrom": [[4.324, 4.324, 0.0], [-8.647, 4.324, 0.0], [-5.423, 0.995, 38.918]], "species": ["Sc", "Sc", "Sc", "Sc", "Pt", "Pt", "Pt", "Pt", "Pt", "Pt", "Pt", "Pt", "Sc", "Sc", "Sc", "Sc", "Sc", "Te", "Te", "Te", "Zn", "Zn", "Zn", "Te", "Te", "Te", "Zn", "Zn", "Zn", "Te", "Te", "Te", "Zn", "Zn", "Zn", "Te", "Te", "Te", "Zn", "Zn", "Zn", "Te", "Te", "Te", "Zn", "Zn", "Zn", "Te", "Te", "Te", "Zn", "Zn", "Zn", "Te", "Te", "Te", "Zn", "Zn", "Zn", "Te", "Te", "Te", "Sc", "Sc", "Sc", "Sc", "Pt", "Pt", "Pt", "Pt", "Pt", "Pt", "Pt", "Pt", "Sc", "Sc", "Sc", "Sc", "Pt", "Pt", "Pt", "Pt", "Sc", "Sc", "Sc", "Sc", "Pt", "Pt", "Pt", "Pt", "Sc", "Sc", "Sc", "Sc"], "cartesian_positions_angstrom": [[0.006, 4.411, -15.306], [-5.393, 5.48, -15.268], [-2.16, 2.25, -15.268], [-3.242, 7.663, -15.265], [-4.879, 2.789, -14.937], [0.556, 1.707, -14.946], [2.726, 3.837, -14.903], [-2.707, 4.99, -14.898], [1.041, 5.455, -13.062], [-1.036, 3.366, -13.06], [-6.482, 4.418, -13.032], [-4.321, 6.563, -12.893], [-3.717, 3.832, -12.592], [-0.592, 0.655, -12.572], [1.646, 2.778, -12.518], [-1.643, 6.059, -12.465], [-4.351, 6.502, -10.236], [-6.469, 4.306, -10.087], [-2.231, 4.321, -10.006], [2.225, 4.362, -9.987], [-0.007, 4.333, -8.498], [0.048, 0.119, -8.365], [-4.348, 4.205, -8.362], [-4.324, 6.486, -6.931], [0.008, 2.229, -6.901], [-0.007, 6.426, -6.89], [-2.162, 2.162, -5.35], [-2.162, 6.486, -5.35], [2.162, 2.162, -5.35], [-2.162, 4.324, -3.822], [-6.486, 4.324, -3.822], [2.162, 4.324, -3.822], [0.0, 0.0, -2.293], [0.0, 4.324, -2.293], [-4.324, 4.324, -2.293], [0.0, 2.162, -0.764], [0.0, 6.486, -0.764], [-4.324, 6.486, -0.764], [-2.162, 6.486, 0.764], [2.162, 2.162, 0.764], [-2.162, 2.162, 0.764], [-6.486, 4.324, 2.293], [2.162, 4.324, 2.293], [-2.162, 4.324, 2.293], [0.0, 4.324, 3.822], [-4.324, 4.324, 3.822], [0.0, 0.0, 3.822], [0.0, 6.486, 5.35], [-4.324, 6.486, 5.35], [0.0, 2.162, 5.35], [2.163, 2.168, 6.869], [-2.162, 2.16, 6.854], [-2.164, 6.477, 6.868], [2.106, 4.342, 8.41], [-2.113, 4.3, 8.408], [-6.488, 4.321, 8.401], [-4.29, 4.284, 9.852], [-0.042, 0.029, 9.858], [-0.004, 4.321, 10.024], [-4.318, 6.478, 11.298], [-0.048, 2.119, 11.562], [-4.277, 2.197, 11.562], [-2.164, 2.157, 13.65], [-0.001, 4.32, 13.681], [-5.409, 5.442, 13.768], [-3.243, 7.522, 13.768], [-4.912, 2.735, 14.233], [0.58, 1.584, 14.238], [-2.704, 4.835, 14.316], [2.698, 3.803, 14.321], [-1.061, 3.212, 16.102], [-6.489, 4.318, 16.141], [1.051, 5.425, 16.106], [-4.328, 6.48, 16.176], [-1.615, 5.933, 16.506], [1.607, 2.706, 16.509], [-3.788, 3.765, 16.508], [-0.544, 0.55, 16.511], [-2.717, 4.87, 19.061], [2.694, 3.783, 19.069], [-4.871, 2.696, 19.095], [0.517, 1.632, 19.093], [-3.246, 7.574, 18.703], [-2.173, 2.162, 18.714], [-5.424, 5.399, 18.703], [-0.01, 4.324, 18.714], [-4.336, 6.484, 21.063], [1.071, 5.4, 21.091], [-6.505, 4.325, 21.072], [-1.101, 3.248, 21.086], [-0.549, 0.536, 21.44], [-3.795, 3.785, 21.428], [1.61, 2.704, 21.431], [-1.64, 5.949, 21.437]]}, "structure_relaxed_in_r2scan": {"lattice_angstrom": [[4.324, 4.324, 0.0], [-8.647, 4.324, 0.0], [-5.414, 0.997, 39.043]], "species": ["Sc", "Sc", "Sc", "Sc", "Pt", "Pt", "Pt", "Pt", "Pt", "Pt", "Pt", "Pt", "Sc", "Sc", "Sc", "Sc", "Sc", "Te", "Te", "Te", "Zn", "Zn", "Zn", "Te", "Te", "Te", "Zn", "Zn", "Zn", "Te", "Te", "Te", "Zn", "Zn", "Zn", "Te", "Te", "Te", "Zn", "Zn", "Zn", "Te", "Te", "Te", "Zn", "Zn", "Zn", "Te", "Te", "Te", "Zn", "Zn", "Zn", "Te", "Te", "Te", "Zn", "Zn", "Zn", "Te", "Te", "Te", "Sc", "Sc", "Sc", "Sc", "Pt", "Pt", "Pt", "Pt", "Pt", "Pt", "Pt", "Pt", "Sc", "Sc", "Sc", "Sc", "Pt", "Pt", "Pt", "Pt", "Sc", "Sc", "Sc", "Sc", "Pt", "Pt", "Pt", "Pt", "Sc", "Sc", "Sc", "Sc"], "cartesian_positions_angstrom": [[-0.002, 4.4, -15.31], [-5.406, 5.472, -15.281], [-2.161, 2.255, -15.305], [-3.227, 7.666, -15.279], [-4.875, 2.793, -14.939], [0.553, 1.696, -14.924], [2.727, 3.839, -14.977], [-2.722, 4.985, -14.944], [1.05, 5.472, -13.063], [-1.052, 3.339, -13.05], [-6.484, 4.407, -12.96], [-4.321, 6.574, -12.905], [-3.718, 3.825, -12.601], [-0.61, 0.654, -12.595], [1.636, 2.802, -12.561], [-1.634, 6.019, -12.526], [-4.341, 6.504, -10.271], [-6.461, 4.31, -10.051], [-2.232, 4.33, -10.005], [2.232, 4.359, -9.994], [-0.002, 4.339, -8.524], [0.029, 0.125, -8.357], [-4.331, 4.211, -8.349], [-4.323, 6.491, -6.885], [0.003, 2.239, -6.881], [-0.0, 6.423, -6.872], [-2.162, 2.162, -5.35], [-2.162, 6.486, -5.35], [2.162, 2.162, -5.35], [-2.162, 4.324, -3.822], [-6.486, 4.324, -3.822], [2.162, 4.324, -3.822], [0.0, 0.0, -2.293], [0.0, 4.324, -2.293], [-4.324, 4.324, -2.293], [0.0, 2.162, -0.764], [0.0, 6.486, -0.764], [-4.324, 6.486, -0.764], [-2.162, 6.486, 0.764], [2.162, 2.162, 0.764], [-2.162, 2.162, 0.764], [-6.486, 4.324, 2.293], [2.162, 4.324, 2.293], [-2.162, 4.324, 2.293], [0.0, 4.324, 3.822], [-4.324, 4.324, 3.822], [0.0, 0.0, 3.822], [0.0, 6.486, 5.35], [-4.324, 6.486, 5.35], [0.0, 2.162, 5.35], [2.164, 2.162, 6.887], [-2.162, 2.159, 6.868], [-2.164, 6.482, 6.887], [2.106, 4.339, 8.386], [-2.108, 4.303, 8.385], [-6.486, 4.321, 8.395], [-4.271, 4.28, 9.862], [-0.055, 0.035, 9.862], [-0.002, 4.32, 10.031], [-4.322, 6.482, 11.267], [-0.051, 2.123, 11.527], [-4.274, 2.19, 11.526], [-2.163, 2.161, 13.637], [-0.004, 4.321, 13.722], [-5.416, 5.457, 13.759], [-3.233, 7.507, 13.76], [-4.901, 2.731, 14.219], [0.577, 1.59, 14.221], [-2.711, 4.839, 14.266], [2.704, 3.802, 14.267], [-1.07, 3.224, 16.116], [-6.488, 4.324, 16.134], [1.065, 5.421, 16.111], [-4.327, 6.48, 16.185], [-1.615, 5.937, 16.488], [1.61, 2.709, 16.497], [-3.787, 3.766, 16.485], [-0.546, 0.553, 16.481], [-2.704, 4.864, 19.105], [2.69, 3.783, 19.104], [-4.863, 2.693, 19.099], [0.527, 1.624, 19.106], [-3.248, 7.572, 18.724], [-2.166, 2.162, 18.759], [-5.413, 5.394, 18.723], [-0.004, 4.319, 18.75], [-4.325, 6.474, 21.105], [1.079, 5.393, 21.15], [-6.494, 4.322, 21.08], [-1.089, 3.245, 21.158], [-0.536, 0.528, 21.476], [-3.802, 3.78, 21.466], [1.62, 2.685, 21.471], [-1.629, 5.958, 21.478]]}}], "notes_on_the_results": {"notes": ["in cells 1, 2, 3 and 4 the two interfaces together are rich in the semiconductor's anions, as the search could choose among a face's endings and add atoms; a real contact with fewer to draw on could have another barrier", "at electron barriers under 0.19 eV the Fermi level is inside r²SCAN's own conduction band, whose electrons may hold the barrier up", "in 1 of its 4 cells the two crystals have mixed, so the interface isn't abrupt: the barrier there is that of the mixed layer found, and not of the contact's own crystal and face, and the interface energy includes the heat of that reaction, as far as this thin cell and short search let it go", "the search could add or remove atoms at the chemical potentials given, as if from a reservoir, and the interface energy includes what that gained; had the two crystals been their only source, with pure elements left over, the same cells would give 1.07 J/m², or less if those elements reacted in turn", "the calculated gap is 0.2 to 0.4 eV narrower than the measured one"]}, "run_times": ["structure search with the learned potential PET-MAD, 5 runs (70 to 165 atoms): 395 to 1,059 s each on 16 vCPUs (AMD EPYC).", "r²SCAN relaxation in our DFT code (165 atoms): 206 s on 60 vCPUs (AMD EPYC).", "r²SCAN single point in our DFT code (165 atoms): 887 s on 60 vCPUs (AMD EPYC).", "r²SCAN relaxation in our DFT code, 3 runs (94 to 156 atoms): 98 to 396 s each on 16 vCPUs (AMD EPYC).", "r²SCAN single point in our DFT code, 2 runs (148 to 156 atoms): 173 to 388 s each on 60 vCPUs (AMD EPYC, Intel Xeon).", "r²SCAN single point in our DFT code (94 atoms): 197 s on 16 vCPUs (AMD EPYC)."]}